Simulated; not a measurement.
{"formula": "Ti4NbCo3", "space_group": "Pmmm", "property": "magnetic ordering temperature, exchange couplings and magnons", "method": {"name": "r²SCAN linear response, with a classical Monte Carlo", "program": "The DFT code and UppASD 6.0.2"}, "notes": ["The spins are turned slightly, with all the electrons free to relax, and the energy is mapped on E = −Σ J e·e over pairs of unit vectors, so a positive J favours parallel spins.", "The Curie–Weiss temperature is much rougher than an ordering temperature, and can have the wrong sign where couplings compete.", "A coupling's neighbours are the number of such pairs that an atom of its first site has, on average.", "An element's sites are numbered as they come in the structure.", "The remaining notes are on the crystal's structure and ground state.", "r²SCAN puts the magnetic metals Cr, Fe and Co too low in energy beside many of their compounds, so one that has been made can seem unstable, most of all where that element is among its competing phases.", "r²SCAN can give a metal moments that are too large, or that the real one lacks, and can choose the wrong order."], "caution": "Some of these results are doubtful; see the notes after them.", "values": {"curie_temperature_K": 431, "mean_field_temperature_K": 557, "curie_weiss_temperature_K": 529, "model_keeps_the_order": true, "magnon_bandwidth_meV": 585, "spin_wave_stiffness_meV_Å2": 1830, "exchange_stiffness_pJ_per_m": 9.7, "mean_spins_with_what_they_induce_μB": {"Co1": 0.76, "Co2": 1.12}, "chief_couplings": [{"pair": "Co1–Co2", "distance_Å": 3.0, "neighbours": 4, "J_meV": 22.6}, {"pair": "Co1–Co2", "distance_Å": 4.26, "neighbours": 8, "J_meV": -0.9}, {"pair": "Co1–Co2", "distance_Å": 9.29, "neighbours": 4, "J_meV": 3.0}, {"pair": "Co1–Co1", "distance_Å": 3.02, "neighbours": 2, "J_meV": 26.6}, {"pair": "Co1–Co1", "distance_Å": 6.04, "neighbours": 2, "J_meV": 4.2}, {"pair": "Co2–Co2", "distance_Å": 3.02, "neighbours": 2, "J_meV": 22.9}, {"pair": "Co2–Co2", "distance_Å": 4.18, "neighbours": 1, "J_meV": 2.5}, {"pair": "Co2–Co2", "distance_Å": 6.0, "neighbours": 2, "J_meV": 5.4}, {"pair": "Co2–Co2", "distance_Å": 6.04, "neighbours": 2, "J_meV": 7.4}]}, "structure": {"cell": {"a": 3.022, "b": 4.308, "c": 8.757}, "sites": [["Ti", "1a", 0, 0, 0], ["Ti", "1c", 0, 0, 0.5], ["Ti", "2r", 0, 0.5, 0.2643], ["Nb", "1f", 0.5, 0.5, 0], ["Co", "1h", 0.5, 0.5, 0.5], ["Co", "2s", 0.5, 0, 0.2615]], "relaxed_in": "r²SCAN", "starting_structure": "a calculated one from the Alexandria database"}, "ground_state": {"method": "r²SCAN", "program": "dft", "energy_above_hull_meV_per_atom": 84, "magnetic_order": "ferromagnetic"}, "notes_on_the_results": {"notes": ["In this calculation it is a metal. The moments on Ti1 (0.34 μB), Ti2 (0.51 μB), Ti3 (0.48 μB) and Nb (0.15 μB) count as induced, and not as spins. Induced moments are by Hirshfeld's partitioning. The spins of Co2 are given the atoms' own moments, by Hirshfeld's partitioning, since the DFT code's figure for the moment that turns with each is much smaller, or of the other sign. The magnons depend on that choice, and are rough.", "All of one atom's couplings add up to: Co1 +156, Co2 +137 meV. The model fades them out between 12 and 24 Å, and each sum is of the faded ones, though the chief couplings are given whole.", "In the model this order is stable against every small turn, so no spiral, canting or other order lies lower.", "Moments this small change their size as they turn, which the model leaves out, so the temperatures may be wrong by a factor of two or more.", "The magnons are from linear spin-wave theory without anisotropy. The stiffness is for the crystal's own net moment, which is 0.50 times the sum of the model's spins. The higher magnons would be broadened by the electrons' spin flips. The model holds these small moments at a fixed size, so its magnons may be far off.", "The response is on a k-mesh of 768 points, with a smearing of 0.1 eV.", "A metal's distant couplings converge slowly. In our test on 142 metals of up to 16 atoms, by the force theorem, a k-mesh 1.5 times as fine, with the couplings faded out by 36 Å, changed the mean-field temperature by a median 1%. It changed those stiffnesses and magnon speeds that we would give as values by a median 3%, and one in ten by over 14%, and it reversed the order's stability against small turns in 9 of the metals."]}, "run_times": {"this_property": ["r²SCAN single point (8 atoms, 150 k-points, spin-polarised, light settings): 13 s on 4 vCPUs (AMD EPYC).", "r²SCAN single point with exchange couplings (8 atoms, 768 k-points, spin-polarised): 13 min on 8 vCPUs (Intel Xeon).", "UppASD, classical Heisenberg Monte Carlo temperature scan with the model's ground state and spin waves (3 spins and 2,304 couplings per cell, supercells of some thousands of spins): 7.0 min on 4 vCPUs (AMD EPYC).", "Together these used 2.2 vCPU-hours."]}}